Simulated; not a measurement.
{"formula": "BiAsSe3", "space_group": "P2_1/m", "property": "point defect", "of": {"defect": "Se vacancy", "site": ["Se", "2e", 0.577, 0.25, 0.3692]}, "method": {"name": "r²SCAN+rVV10 supercell at one k-point, searched from several starting structures in PBEsol, corrected for its size, and set against HSE06's band edges", "program": "VASP 6.6.1, with our DFT code for the band edges and the permittivity, and pydefect 0.10.1 for the correction", "known_error": "Seven anion vacancies' levels were 0.6 eV from measured ones on average; formation energies were 0.5 eV off for Schottky and Frenkel pairs, nearly all in halides, and a like calculation of neutral oxygen vacancies was 0.8 eV off."}, "notes": ["The remaining notes are on the crystal's structure and ground state.", "The ground state's two gaps alone don't show whether spin–orbit coupling has inverted the bands.", "Without spin–orbit coupling, the gap in r²SCAN+rVV10 of a compound of Pb, Bi or Po can be far wider than the real one, as it is in PbTe and Bi₂Te₃.", "With spin–orbit coupling a gap in r²SCAN+rVV10 is usually too narrow, unless the bands are inverted, so it needn't be nearer the real one than the gap without."], "caution": "Some of these results are doubtful; see the notes after them.", "values": {"host_band_gap_eV": 0.74, "stable_charges": [2, 0], "further_charges_may_be_stable": true, "transition_levels": [{"charges": "+2/0", "above_valence_band_eV": 0.45, "below_conduction_band_eV": 0.29}], "formation_energy_with_fermi_level_at_valence_band_top_eV": {"+2": -0.33, "0": 0.56}, "formation_energy_with_fermi_level_in_mid_gap_eV": 0.41, "growth_for_these_energies": {"favours_the_defect": "most", "chemical_potentials_from_elements_at_0_K_eV": {"Se": -0.23}, "in_equilibrium_with": ["the phases into which the crystal would decompose, in its place", "elemental As", "solid As₂Se₃ from the Materials Project"]}, "opposite_growth": {"chemical_potentials_from_elements_at_0_K_eV": {"Se": 0.0}, "in_equilibrium_with": ["the phases into which the crystal would decompose, in its place", "elemental Se"], "adds_to_formation_energy_eV": 0.23}}, "structure": {"cell": {"a": 6.305, "b": 3.93, "c": 10.842, "beta": 96.2}, "sites": [["Bi", "2e", 0.1861, 0.25, 0.1335], ["As", "2e", 0.2596, 0.25, 0.4812], ["Se", "2e", 0.577, 0.25, 0.3692], ["Se", "2e", 0.7568, 0.25, 0.055], ["Se", "2e", 0.9303, 0.25, 0.6738]], "relaxed_in": "r²SCAN+rVV10", "starting_structure": "a calculated one from the Alexandria database"}, "ground_state": {"method": "r²SCAN+rVV10", "program": "our DFT code", "energy_above_hull_meV_per_atom": 66, "magnetic_order": "none"}, "notes_on_the_results": {"notes": ["By its imaginary polar vibration the perfect crystal would distort at 0 K, and these numbers are for the undistorted form.", "Charges from +2 to 0 were calculated, in a supercell of 50 atoms whose images lie 10.1 Å apart. There, at one mean-value k-point, away from Γ, VASP relaxed nine defect structures with PBEsol, and then, with r²SCAN+rVV10, the best at each charge that the defect held. A relaxation stops, often at its first step in the second functional, once it is predicted to gain under 4 meV more in the first or 8 meV in the second, and that gain is counted. One that runs out of steps may have up to 50 meV left. The size correction (after Kumagai and Oba) uses a static permittivity taken as 15 to over 200 by axis. In our DFT code's perturbation theory with r²SCAN a polar vibration is imaginary, at 72i cm⁻¹, so the crystal has no static permittivity of its own, and that vibration is taken as real and very soft. Of three sites it is on the one that is lowest at a charge of +2, by 0.02 and 0.12 eV in PBEsol. Its other charges were started only there, and on another site its levels may differ.", "Aligned by the mean electrostatic potential, HSE06's valence-band top lies 0.12 eV below r²SCAN+rVV10's, and its conduction-band bottom 0.10 eV above r²SCAN+rVV10's, whose gap is 0.52 eV with the supercell's settings. These values leave out spin–orbit coupling, which narrows the ground state's gap by 0.38 eV. Unless it is said below, a deep level stays put while those edges move, so its depth changes by that edge's shift.", "The level (+2/0) takes more than one electron at once (negative U), and there the charge +1 lies 0.29 eV higher by a hydrogen-like estimate.", "At a charge of +2, its 3 nearest As (at first 2.45 to 2.68 Å away) move by up to 0.4 Å outwards. At a charge of 0, its 3 nearest As (at first 2.45 to 2.68 Å away) move by up to 0.3 Å outwards and 0.6 Å inwards.", "These energies put the crystal 66 meV per atom above its competing phases of other formulas, so it is taken as level with them, which narrows the chemical potentials' range or fixes them.", "No run was made at a negative charge, since the search stops where PBEsol shows no level of the defect's own for more electrons, so such a state isn't ruled out.", "With the Fermi level less than 0.17 eV above the valence-band top its energy is below zero, so it would form until it had pushed the Fermi level back. No growth is in equilibrium with so unstable a crystal. Its own atoms' chemical potentials are on average 0.07 eV higher than those that are used, and one element's may be many times that, which would shift the formation energies, but not the levels."]}, "run_times": {"this_property": ["Our DFT code, r²SCAN single point, 2 runs (10 atoms): 9 s (36 k-points) and 19 s (150 k-points) on 4 vCPUs (AMD EPYC).", "Our DFT code, r²SCAN single point with band energies (10 atoms, 80 k-points, bands at 144 k-points): 12 s on 16 vCPUs (AMD EPYC).", "Our DFT code, r²SCAN single point with band energies (10 atoms, 80 k-points, bands at 42 k-points): 21 s on 4 vCPUs (AMD EPYC).", "Our DFT code, HSE06 single point with band energies (10 atoms, 70 k-points, bands at 6 k-points): 4.1 min on 16 vCPUs (AMD EPYC).", "Our DFT code, r²SCAN single point with band energies (10 atoms, 72 k-points, bands at 4 k-points): 13 s on 4 vCPUs (AMD EPYC).", "Our DFT code, r²SCAN DFPT Γ-point phonons, permittivity and Born charges with their ground state (10 atoms, 80 k-points, 576-point k-mesh for the density and further k-points of its own for the field's response): 4.9 min on 16 vCPUs (AMD EPYC).", "pydefect, finite-size charge corrections, 8 runs: 2 to 4 s each on 4 vCPUs, summing to 22 s.", "Its runs, timed or not, include those on the perfect crystal, and any on an element, but not those behind its hull of competing phases."]}}